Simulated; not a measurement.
{"formula": "Pb4I3Br5", "space_group": "P3m1", "property": "Bader charges", "method": {"name": "r²SCAN+rVV10, with Bader's analysis of the density", "program": "our DFT code", "known_error": "In our tests on over 100 crystals, our DFT code's and VASP's mean charges of an element differed by 0.01 e in the median, and by about 0.3 e at most, in perchlorates, where our DFT code's match a calculation with all the electrons."}, "notes": ["Sites are numbered by element in the order of the structure's list, and are given only where an element's atoms differ by 0.05 e or more.", "A Bader charge is not an oxidation state: in a salt it's usually smaller, and in an alloy it also counts how the atoms share the space.", "Our own script averages the atoms' charges, and gives any maximum of the density on a bond between two like atoms of a non-metal or metalloid to those atoms.", "The values leave out spin–orbit coupling.", "The remaining notes are on the crystal's structure and ground state.", "Without spin–orbit coupling, the gap in r²SCAN+rVV10 of a halide of Tl or Pb is typically about 10% too narrow.", "With spin–orbit coupling a gap in r²SCAN+rVV10 is usually too narrow, so it needn't be nearer the real one than the gap without."], "structure": {"cell": {"a": 4.472, "c": 26.141}, "sites": [["Pb", "1a", 0, 0, 0], ["Pb", "1a", 0, 0, 0.2551], ["Pb", "1b", "1/3", "2/3", 0.4886], ["Pb", "1b", "1/3", "2/3", 0.7444], ["I", "1c", "2/3", "1/3", 0.1812], ["I", "1c", "2/3", "1/3", 0.6705], ["I", "1c", "2/3", "1/3", 0.9262], ["Br", "1a", 0, 0, 0.5513], ["Br", "1a", 0, 0, 0.8066], ["Br", "1b", "1/3", "2/3", 0.0622], ["Br", "1b", "1/3", "2/3", 0.3172], ["Br", "1c", "2/3", "1/3", 0.427]], "relaxed_in": "r²SCAN+rVV10", "starting_structure": "a calculated one from the Open Quantum Materials Database"}, "values": {"mean_charges_e": {"Pb": 1.12, "I": -0.48, "Br": -0.6}, "charges_of_unlike_sites_e": {"Pb1": 1.09, "Pb2": 1.09, "Pb3": 1.2, "Pb4": 1.09}, "mean_basin_volumes_Å3": {"Pb": 26.0, "I": 48.6, "Br": 39.8}}, "ground_state": {"method": "r²SCAN+rVV10", "program": "our DFT code", "energy_above_hull_meV_per_atom": 28, "magnetic_order": "none"}, "run_times": {"this_property": ["Our DFT code, r²SCAN+rVV10 single point with Bader charges (12 atoms, 144 k-points): 79 s on 4 vCPUs (Intel Xeon)."]}}